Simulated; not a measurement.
{"formula": "Tl2NdSmSe4", "space_group": "P2/m", "property": "relaxed structure and formation energy", "method": {"name": "r²SCAN+rVV10", "program": "our DFT code"}, "notes": ["A learned potential took the relaxation's first steps, and DFT finished it. No distortion of lower symmetry was looked for, except any that an order of spins or orbitals brings, so the crystal may be unstable against one.", "The values with spin–orbit coupling rest on a further run, with no atom moved. All the others leave it out. In our tests on six compounds, our DFT code and VASP differed by 0.01 eV per atom on average in the coupling's effect on the formation energy.", "The hull is built from a list of measured and predicted phases of these elements, in the same method. Most of those were relaxed by a learned potential and then loosely by DFT, which in a few left the potential's cell as it was.", "A label such as Tl1 counts that element's sites, in the structure's order.", "Our list of phases has no other structure of this formula, so none was compared.", "Nd and Sm are calculated as trivalent, with their 4f electrons held in the core, so those moments and levels are left out. Their PAW files are pslibrary's, regenerated with an added f projector that was set by agreement with VASP.", "Holding 4f in the core leaves false steps in formation energy from one lanthanide to the next. The energy above the hull mostly cancels these steps. A frozen 4f shell overstates the lanthanides' contraction. In our r²SCAN tests against measured cells, insulators' volumes were typically 2% too large with Pr or Nd and 1 to 2% too small with Dy to Tm, against 0.5% too large with Y, La or Lu. Sm's empty 4f level may really lie below the conduction band, and narrow the gap.", "The gap in r²SCAN+rVV10 is typically 20 to 30% too narrow, by our tests.", "Its values with spin–orbit coupling are our DFT code's without it, plus the changes that VASP finds in r²SCAN, since our DFT code can't add it with our PAW files that hold 4f electrons in the core."], "values": {"formation_energy_eV_per_atom": -1.591, "energy_above_hull_meV_per_atom": 1, "band_gap_eV": 1.31, "gap_is_direct": false, "least_direct_gap_eV": 1.42, "density_g_per_cm3": 7.06, "volume_Å3_per_atom": 29.97, "magnetic_order_without_4f_moments": "none", "formation_energy_with_spin_orbit_eV_per_atom": -1.557, "band_gap_with_spin_orbit_eV": 1.27, "least_direct_gap_with_spin_orbit_eV": 1.38, "dimensions_of_bonding": 3, "is_polar": false, "nearest_neighbours_Å": {"Sm–Se": 2.93, "Nd–Se": 2.96, "Tl–Se": 3.29}, "neighbours": {"Tl1": "6 Se at 3.31 Å [TlSe₆ octahedron, angles 80 to 100°]", "Tl2": "6 Se at 3.29 Å [TlSe₆ octahedron, angles 80 to 100°]", "Nd": "6 Se at 2.96 Å [NdSe₆ octahedron]", "Sm": "6 Se at 2.93 Å [SmSe₆ octahedron]", "Se1": "1 Sm at 2.93 Å, 2 Nd at 2.96 Å and 3 Tl (2 at 3.29 and 1 at 3.31 Å)", "Se2": "2 Sm at 2.93 Å, 1 Nd at 2.96 Å and 3 Tl (1 at 3.29 and 2 at 3.31 Å)"}, "lowest_mixture_of_other_formulas": [{"formula": "TlNdSe2", "space_group": "R-3m", "share_of_atoms": 0.5, "formation_energy_eV_per_atom": -1.585, "structure_is_from": "the Materials Project"}, {"formula": "TlSmSe2", "space_group": "R-3m", "share_of_atoms": 0.5, "formation_energy_eV_per_atom": -1.599, "structure_is_from": "the Materials Project"}], "energy_above_that_mixture_meV_per_atom": 1}, "structure": {"cell": {"a": 7.357, "b": 4.247, "c": 8.054, "beta": 107.72}, "sites": [["Tl", "1a", 0, 0, 0], ["Tl", "1e", 0.5, 0.5, 0], ["Nd", "1f", 0, 0.5, 0.5], ["Sm", "1g", 0.5, 0, 0.5], ["Se", "2m", 0.2407, 0, 0.7129], ["Se", "2n", 0.2659, 0.5, 0.2886]], "relaxed_in": "r²SCAN+rVV10", "before_relaxation": {"source": "a calculated one from the Alexandria database", "space_group": "P2/m", "cell": {"a": 7.448, "b": 4.301, "c": 8.143, "beta": 107.74}, "sites": [["Tl", "1a", 0, 0, 0], ["Tl", "1e", 0.5, 0.5, 0], ["Nd", "1f", 0, 0.5, 0.5], ["Sm", "1g", 0.5, 0, 0.5], ["Se", "2m", 0.2395, 0, 0.7104], ["Se", "2n", 0.2664, 0.5, 0.2909]]}}, "notes_on_the_results": {"notes": ["Through its 6 Se, Tl1 shares edges with 6 Tl, 4 Nd and 2 Sm, and corners with 6 Sm. Through its 6 Se, Tl2 shares edges with 6 Tl, 2 Nd and 4 Sm, and corners with 6 Nd. Through its 6 Se, Nd shares edges with 6 Tl, 2 Nd and 4 Sm, and corners with 6 Tl. Through its 6 Se, Sm shares edges with 6 Tl, 4 Nd and 2 Sm, and corners with 6 Tl.", "The formation energy is relative to hcp Tl, double hcp Nd, rhombohedral Sm and trigonal Se.", "No moments survive from a start with parallel spins.", "The band gap is indirect, from the zone-boundary point k = (0, 0, 0.5) to the zone-boundary point k = (0.5, 0.5, −0.5). The least direct gap lies at the zone-boundary point k = (0, 0, 0.5). Here k is in the reciprocal axes of the conventional cell.", "In VASP's r²SCAN, the gap with spin–orbit coupling is 1.32 eV, against 1.36 eV without it."], "on_the_method": {"known_error": "On compounds with a large volume per atom in our tests, it missed measured formation enthalpies by 0.06 eV per atom and volumes by 1.7% on average. Its competing phases and elements may have used any of our builds. Put on one zero, their energies agreed within 0.13 meV per atom in nine of ten, but about one magnetic run in fifty ended in another state."}}, "run_times": {"relaxation_and_ground_state": ["The learned potential PET-OMat, first guess at the structure, which DFT may not use (8 atoms): 8 s on 4 vCPUs (Intel Xeon).", "Our DFT code, r²SCAN+rVV10 single point (8 atoms, 36 k-points, spin-polarised): 17 s on 4 vCPUs (Intel Xeon).", "Our DFT code, r²SCAN+rVV10 relaxation (8 atoms, 36 k-points, 6 steps): 22 s on 4 vCPUs (Intel Xeon).", "Our DFT code, r²SCAN+rVV10 relaxation (8 atoms, 168 k-points, 5 steps): 53 s on 16 vCPUs (Intel Xeon).", "Our DFT code, r²SCAN+rVV10 single point with band energies (8 atoms, 36 k-points, bands at 101 k-points): 8 s on 16 vCPUs (Intel Xeon).", "Our DFT code, r²SCAN+rVV10 single point with band energies (8 atoms, 36 k-points, bands at 56 k-points): 21 s on 4 vCPUs (Intel Xeon)."]}}